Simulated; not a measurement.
{"formula": "Be4Si2O7(OH)2", "space_group": "Cmc2_1", "property": "Bader charges", "method": {"name": "r²SCAN, with Bader's analysis of the density", "program": "our DFT code", "known_error": "In our tests on over 100 crystals, our DFT code's and VASP's mean charges of an element differed by 0.01 e in the median, and by about 0.3 e at most, in perchlorates, where our DFT code's match a calculation with all the electrons."}, "notes": ["Sites are numbered by element in the order of the structure's list, and are given only where an element's atoms differ by 0.05 e or more.", "A Bader charge is not an oxidation state: in a salt it's usually smaller, and in an alloy it also counts how the atoms share the space.", "Our own script averages the atoms' charges, and gives any maximum of the density on a bond between two like atoms of a non-metal or metalloid to those atoms.", "The remaining notes are on the crystal's structure and ground state.", "The gap in r²SCAN is typically 20 to 30% too narrow, by our tests."], "structure": {"cell": {"a": 8.703, "b": 15.224, "c": 4.564}, "sites": [["Be", "8b", 0.1723, 0.0528, 0], ["Be", "8b", 0.1737, 0.2797, 0.4949], ["H", "4a", 0, 0.1336, 0.7932], ["H", "4a", 0, 0.1997, 0.2804], ["Si", "8b", 0.1749, 0.3859, 0.9966], ["O", "4a", 0, 0.089, 0.9438], ["O", "4a", 0, 0.2439, 0.433], ["O", "4a", 0, 0.4159, 0.9345], ["O", "8b", 0.2065, 0.2905, 0.8448], ["O", "8b", 0.2085, 0.0429, 0.3499], ["O", "8b", 0.2098, 0.3757, 0.345]], "relaxed_in": "r²SCAN", "starting_structure": "a measured one from the Crystallography Open Database"}, "values": {"mean_charges_e": {"Be": 1.77, "H": 0.6, "Si": 3.34, "O": -1.66}, "charges_of_unlike_sites_e": {"O1": -1.47, "O2": -1.48, "O3": -1.69, "O4": -1.72, "O5": -1.71, "O6": -1.71}, "mean_basin_volumes_Å3": {"Be": 1.4, "H": 2.4, "Si": 2.7, "O": 15.1}}, "ground_state": {"method": "r²SCAN", "program": "our DFT code", "energy_above_hull_meV_per_atom": 0, "magnetic_order": "none"}, "run_times": {"this_property": ["Our DFT code, r²SCAN single point with Bader charges (34 atoms, 120 k-points): 18 s on 16 vCPUs (AMD EPYC)."]}}